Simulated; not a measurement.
{"formula": "CrRh6Ir", "space_group": "P4/mmm", "property": "altermagnetism and spin splitting", "method": {"name": "r²SCAN", "program": "dft", "known_error": "Its classing of a given order agreed with a second analysis for all 137 antiferromagnets in our tests, so it is as sure as the calculated order and structure."}, "notes": ["The values leave out spin–orbit coupling.", "The remaining notes are on the crystal's structure and ground state.", "r²SCAN puts the magnetic metals Cr, Fe and Co too low in energy beside many of their compounds, so one that has been made can seem unstable, most of all where that element is among its competing phases.", "r²SCAN can give a metal moments that are too large, or that the real one lacks, and can choose the wrong order."], "values": {"is_altermagnet": false, "largest_spin_moment_within_a_sphere_μB": 2.78}, "structure": {"cell": {"a": 5.369, "c": 3.808}, "sites": [["Cr", "1a", 0, 0, 0], ["Rh", "2f", 0, 0.5, 0], ["Rh", "4k", 0.2501, 0.2501, 0.5], ["Ir", "1c", 0.5, 0.5, 0]], "relaxed_in": "r²SCAN", "starting_structure": "a calculated one from the Alexandria database"}, "ground_state": {"method": "r²SCAN", "program": "dft", "energy_above_hull_meV_per_atom": 24, "magnetic_order": "antiferromagnetic"}, "notes_on_the_results": {"notes": ["In the calculated order, spins are parallel out to 3.81 Å, and opposed in half of the Cr–Cr pairs at 5.37 Å and in half at 6.58 Å. The real crystal's pattern can be another.", "It isn't an altermagnet, since a translation takes one spin's atoms to the other's, which makes the two spins' bands the same at every k-point. None of the orders that were searched is one."]}}